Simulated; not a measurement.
{"formula": "CsKSnTeSe2", "space_group": "P-1", "property": "orbital make-up of the electronic states", "method": {"name": "r²SCAN+rVV10, with Löwdin's projections of the states", "program": "our DFT code", "known_error": "In our tests on 61 crystals, our DFT code and VASP agreed within 0.05 eV on a centre and 1 point on a share nine times in ten, but another choice of orbitals often changes a share by 10 to 60% of itself, and typically moves a centre by 0.1 eV, or by 0.3 for an early metal's d and 0.7 for a metal's p."}, "notes": ["Our DFT code projects the states on free atoms' orbitals, made orthogonal by Löwdin's method, and our own script averages over energy, so counts and shares are approximate.", "A shell's centre is the mean energy of the middle 80% of its filled states, over all its element's atoms, and its marks are the means around their 10% and 90% points. Its count includes its share of the bonds, so a formally empty shell has one too.", "Energies are from the valence-band top, and states are counted down to −17 eV. A shell may have gaps between its marks, so its centre is a mean and needn't be a level. Weight in a distant band can pull a mark far out, and the centre too.", "The shares of the highest filled and the lowest empty state are means over any states that are degenerate with them. Those within 0.3 eV can differ, since a flatter band nearby can outweigh that state.", "The rest of the states lies in shells that aren't named, such as most elements' outer s, or in no orbital, as between the atoms. Most metals' empty p shells aren't projected on, so their neighbours' counts and shares take in part of that weight.", "The empty d shell of Cs isn't projected on, so the other atoms' shares take in part of that weight.", "These states are calculated without spin–orbit coupling, which would split Cs 5p, Se 4p, Sn 5p and Te 5p.", "The remaining notes are on the crystal's structure and ground state.", "The gap in r²SCAN+rVV10 is typically 20 to 30% too narrow, by our tests."], "structure": {"cell": {"a": 7.477, "b": 7.945, "c": 8.833, "alpha": 75.86, "beta": 74.23, "gamma": 66.93}, "sites": [["Cs", "2i", 0.1483, 0.4889, 0.1927], ["K", "2i", 0.4396, 0.7856, 0.3912], ["Sn", "2i", 0.1502, 0.9261, 0.7943], ["Te", "2i", 0.2411, 0.0287, 0.045], ["Se", "2i", 0.1598, 0.1618, 0.5526], ["Se", "2i", 0.3397, 0.5963, 0.7663]], "relaxed_in": "r²SCAN+rVV10", "starting_structure": "a calculated one from the Open Quantum Materials Database"}, "values": {"filled_shells": {"Cs 5p": {"electrons_per_atom": 6.0, "centre_eV": -7.83, "lower_mark_eV": -8.0, "upper_mark_eV": -7.7}, "K 3p": {"electrons_per_atom": 6.0, "centre_eV": -13.26, "lower_mark_eV": -13.3, "upper_mark_eV": -13.1}, "Sn 5s": {"electrons_per_atom": 1.3, "centre_eV": -7.58, "lower_mark_eV": -12.2, "upper_mark_eV": -5.8}, "Sn 5p": {"electrons_per_atom": 2.2, "centre_eV": null, "lower_mark_eV": null, "upper_mark_eV": -1.8}, "Te 5s": {"electrons_per_atom": 1.8, "centre_eV": -10.34, "lower_mark_eV": -11.3, "upper_mark_eV": -6.3}, "Te 5p": {"electrons_per_atom": 4.5, "centre_eV": -1.68, "lower_mark_eV": -4.4, "upper_mark_eV": -0.4}, "Se 4p": {"electrons_per_atom": 4.9, "centre_eV": -1.12, "lower_mark_eV": -3.4, "upper_mark_eV": -0.4}}, "shares_within_0.3_eV_of_the_valence_band_top_percent": {"Se 4p": 62, "Te 5p": 34, "Sn 5p": 1, "the rest": 3}, "shares_within_0.3_eV_of_the_conduction_band_bottom_percent": {"Te 5p": 34, "Sn 5s": 27, "Se 4p": 20, "Sn 5p": 8, "Te 5s": 1, "the rest": 9}, "shares_of_the_highest_filled_state_percent": {"Se 4p": 52, "Te 5p": 43, "Sn 5s": 1, "Sn 5p": 1, "the rest": 2}, "shares_of_the_lowest_empty_state_percent": {"Te 5p": 34, "Sn 5s": 27, "Se 4p": 16, "Sn 5p": 10, "Te 5s": 1, "the rest": 11}}, "ground_state": {"method": "r²SCAN+rVV10", "program": "our DFT code", "energy_above_hull_meV_per_atom": 20, "magnetic_order": "none"}, "notes_on_the_results": {"notes": ["Part of Sn 5p lies far down, among the s bands, which pull its lower mark down to −11.4 eV, and can pull its centre too, which comes out at −4.25 eV, so neither is given as a value.", "The highest energy at which Cs 5p holds most of the states is −7.72 eV, and the next band begins 1.10 eV above that. The highest energy at which K 3p holds most of the states is −13.17 eV, and the next band begins 0.80 eV above that."]}, "run_times": {"this_property": ["Our DFT code, r²SCAN+rVV10 single point with density of states (12 atoms, 48 k-points, 504-point k-mesh for the density of states): 3.0 min on 16 vCPUs (Intel Xeon)."]}}